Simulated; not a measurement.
{"formula": "Cs3Rb2NpF9", "space_group": "P-3m1", "property": "Mössbauer parameters", "of": {"nucleus": "237Np"}, "method": {"name": "r²SCAN", "program": "dft", "known_error": "In our tests its isomer shifts missed 6 measured ones by 6 mm/s on average, of a range of 92."}, "notes": ["The parameters are for atoms at rest. They are calculated with harder PAW data than usual. Velocities are for the γ ray of 59.54 keV. They are calculated without the U, on the structure and in the magnetic order that r²SCAN+U gave. The coupling is eQVzz, for the ground level's tabulated quadrupole moment Q of +3886 mb (Stone, IAEA, INDC(NDS)-0833, 2021).", "The isomer shift is against NpAl₂, from the density at the nucleus by a straight line that is fitted to the measured shifts of 6 sites. So few sites, of which only one is in a metal, make the known error itself unsure. The one of Np(VI) was missed by 16 mm/s when it was left out of the fit. We haven't compared this nucleus's calculated couplings with measured ones.", "Spin–orbit coupling is left out, which can move the gradients at and beside Np. In our tests it moved some heavy elements' by next to nothing, and Bi's in Bi₂Se₃ by over half.", "The gradients are those of the magnetic state, whose order, uneven filling of the orbitals or slight distortion can give a site a gradient or an asymmetry that the structure's symmetry forbids.", "The remaining notes are on the crystal's structure and ground state.", "The ground state's moments on neptunium are the spins alone, without the orbital moments that spin–orbit coupling brings. The real moments on neptunium, and their order, may be quite different, or they may vanish.", "With spin–orbit coupling a gap in r²SCAN+U is usually too narrow, so it needn't be nearer the real one than the gap without.", "r²SCAN+U can choose the wrong magnetic order, or give one to a crystal that really has none."], "caution": "The crystal's structure or ground state is in some doubt; see the notes after the results.", "values": {"sites": {"Np": {"isomer_shift_mm_per_s": -7, "quadrupole_coupling_mm_per_s": null}}}, "structure": {"cell": {"a": 7.086, "c": 8.773}, "sites": [["Cs", "1a", 0, 0, 0], ["Cs", "2d", "1/3", "2/3", 0.2292], ["Rb", "2d", "1/3", "2/3", 0.8045], ["Np", "1b", 0, 0, 0.5], ["F", "3e", 0.5, 0, 0], ["F", "6i", 0.1404, 0.8596, 0.6498]], "relaxed_in": "r²SCAN+U (U = 1 eV on Np)", "starting_structure": "a calculated one from the Alexandria database"}, "ground_state": {"method": "r²SCAN+U", "program": "dft", "energy_above_hull_meV_per_atom": 56, "magnetic_order": "ferromagnetic", "kind_of_order_is_decided_in_this_method": false}, "notes_on_the_results": {"notes": ["At Np the calculation gives a quadrupole coupling eQVzz of −42.14 mm/s, from Vzz = −21.5 along c and η = 0, with Vzz in 10²¹ V/m².", "No quadrupole coupling is given as a value, since the f shell may be partly filled, and this calculation can't be relied on for which of its orbitals are filled.", "No hyperfine field is given, since at Np it usually comes mostly from the 5f electrons' orbital moment, which needs spin–orbit coupling.", "The remaining notes are on the crystal's structure and ground state.", "The magnetic order is undecided, since the lowest states are too close to rank with confidence. The spins lie 7.1 Å or more apart and hardly couple, so they would be paramagnetic at all but the lowest temperatures.", "The electrons with a U may settle in several states, and this is the lowest that a search found in this cell."]}, "run_times": {"this_property": ["r²SCAN single point (15 atoms, 36 k-points, spin-polarised): 45 s on 4 vCPUs (Intel Xeon).", "r²SCAN single point (15 atoms, 135 k-points, spin-polarised): 28 s on 16 vCPUs (Intel Xeon).", "r²SCAN single point with electric field gradients (15 atoms, 135 k-points, spin-polarised, 800 eV cutoff): 92 s on 16 vCPUs (Intel Xeon).", "Together these used 35 vCPU-minutes."]}}